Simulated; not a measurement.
{"material": "amorphous Sn₅₅Ga₂₅Si₂₀ oxide", "nominal_atomic_percent": {"Ga": 8.7, "O": 65.22, "Si": 6.96, "Sn": 19.13}, "how_its_cells_were_made": "The learned potential PET-MAD-S 1.6 cooled 6 melts of about 100 atoms (starting temperature 3200 to 3800 K) at 71 to 83 K/ps, with its pressure corrected to DFT's, to 45% of their starting temperature, and then to 300 K in a few ps. VASP, in r²SCAN+rVV10 without spin, then relaxed each glass's atoms and volume at 0 K. Springs kept the hot anions from pairing. So fast a quench leaves more disorder than a real glass has, and the composition may really crystallise or unmix.", "cells": 6, "density": {"method": "The volume that VASP's r²SCAN+rVV10 gave after the learned potential's quench.", "known_error": "It was 4% from the measured density (root mean square) in 45 oxide glasses and dense films.", "g_per_cm3": 5.5}, "thermal_conductivity": {"method": "Calculated by the harmonic theory of Allen and Feldman, in r²SCAN+rVV10 without spin, by our plane-wave PAW DFT code. That relaxed each cell's atoms again at its volume, to 0.003 eV/Å, and found its force constants by perturbation theory, at 500 eV and Γ. They were interpolated to 4×4×4 wavevectors, with the long-ranged forces of the Born charges. A mode's diffusivity sums its couplings to the others by the heat flux, and we gave that sum's delta function a Gaussian's standard deviation of 1.2 meV, which is four spacings of the lower half of the modes. The modes have Bose–Einstein statistics, and the structure is frozen at every temperature. Anharmonicity, the long free paths of sound waves, any electrons' heat and a film's interfaces are left out.", "known_error": "It usually reads low, and it failed its check on films. For about 55 bulk oxide glasses at room temperature, it gave a median 0.8 of the measured value, and 0.65 to 1.1 for eight in ten. About a quarter of those were measured as diffusivities, which we multiplied by our own heat capacities. For 19 oxide and nitride films the median was 0.8 too, but that range was 0.5 to 1.6, and it predicted the changes between one laboratory's films no better than assuming none. In–Zn and In–Ga–Zn oxides read 0.45 to 0.75, and no oxide of Hf or Zr could be checked. Other temperatures are nearly unchecked, and the cold values can be much lower still, as Si₃N₄'s was at 100 K.", "numerical_tests": "In tests on three to fourteen oxide cells each, other k-points, a higher cutoff or HSE06 moved the value at 300 K by under 2%. Twice the atoms moved Al₂O₃'s by 2%, and SiO₂'s by −1 ± 8%. VASP's force constants, with our own sum, agreed within 3% in two cells.", "at_300_k_w_per_m_k": 0.76, "its_standard_error_over_the_cells": 0.01, "by_cell_at_300_k_w_per_m_k": {"1": 0.734, "2": 0.778, "3": 0.716, "4": 0.74, "5": 0.801, "6": 0.791}, "thermal_diffusivity_at_300_k_mm2_per_s": 0.319, "by_temperature_w_per_m_k": {"100 K": 0.413, "150 K": 0.554, "200 K": 0.648, "250 K": 0.714, "300 K": 0.76, "400 K": 0.817, "500 K": 0.849, "600 K": 0.868}}, "minimum_thermal_conductivity": {"method": "Cahill and Pohl's formula, for comparison, with the speeds of sound from Voigt's averages of VASP's r²SCAN+rVV10 elastic constants. For those a learned potential proposed how the ions follow a strain.", "known_error": "For about 75 oxides and nitrides, the value at 300 K was a median 1.0 times the measured one, and 0.7 to 1.6 for eight in ten. Such cells' Young's moduli average about a fifth under the measured ones, so the speeds are probably a tenth low.", "longitudinal_and_transverse_speeds_km_per_s": [5.46, 2.9], "at_300_k_w_per_m_k": 1.0, "at_high_temperature_w_per_m_k": 1.2}, "thermodynamics": {"method": "Our harmonic sums over the same r²SCAN+rVV10 modes of our DFT code, at constant volume.", "known_error": "They weren't checked against measurements. They leave out anharmonicity, expansion, the glass transition and the configurational entropy.", "heat_capacity_j_per_g_k": {"100 K": 0.173, "150 K": 0.263, "200 K": 0.335, "250 K": 0.391, "300 K": 0.433, "400 K": 0.49, "500 K": 0.525, "600 K": 0.546}, "vibrational_entropy_at_300_k_j_per_k_and_mole_of_atoms": 18.1, "zero_point_energy_mev_per_atom": 76.9}, "vibrations": {"method": "Our sums over the same harmonic r²SCAN+rVV10 modes and Allen–Feldman diffusivities of our DFT code, with the cells pooled. A participation ratio is 1 where all atoms share a mode's energy equally.", "known_error": "They weren't checked against measurements. In four cells of various glasses, VASP's wavenumbers agreed within about 5 cm⁻¹ (root mean square). So small a cell describes the lowest band poorly, and overstates a localised mode's participation ratio.", "columns": ["per cent of the modes", "their mean diffusivity in mm²/s", "per cent of the conductivity at 300 K", "their mean participation ratio at Γ", "per cent of the infrared intensity at Γ, by the Born charges of every cell"], "by_wavenumber_per_cm": {"0 to 100": [7.1, 0.665, 20.7, 0.26, 0.9], "100 to 200": [18.1, 0.423, 32.1, 0.34, 4.6], "200 to 300": [16.6, 0.312, 20.2, 0.4, 10.7], "300 to 400": [12.3, 0.22, 9.5, 0.34, 12.8], "400 to 500": [11.3, 0.196, 6.7, 0.28, 15.0], "500 to 600": [11.4, 0.211, 6.1, 0.26, 16.0], "600 to 700": [8.7, 0.188, 3.4, 0.19, 12.0], "700 to 800": [5.6, 0.09, 0.9, 0.09, 5.1], "800 to 900": [2.7, 0.044, 0.2, 0.05, 4.4], "900 to 1000": [3.1, 0.061, 0.2, 0.06, 7.7], "1000 to 1100": [2.7, 0.081, 0.2, 0.05, 8.8], "1100 to 1200": [0.4, 0.043, 0.0, 0.03, 1.9], "1200 to 1300": [0.1, 0.004, 0.0, 0.03, 0.1]}}, "dielectric_response": {"method": "Perturbation theory in r²SCAN+rVV10 by our DFT code, on a shifted 2×2×2 mesh, with the ions' part from the harmonic modes at Γ. One soft mode can dominate that part in a cell, so these are medians over every cell.", "known_error": "These weren't themselves checked against measurements. In 356 oxide cells both constants were a median 2% above those of a method in VASP, whose static constant erred by about 25% against measured oxides. That one was 1.6 to 1.8 times too high for five of nine films with much La or Zr, and only 0.4 to 0.6 of the four highest measured constants, those of Nb₂O₅, SrTa₂O₆, LaLuO₃ and a bismuth borate.", "electronic_dielectric_constant": 3.7, "static_dielectric_constant": 11.9, "mean_born_charges_e": {"Ga": 3.1, "O": -1.96, "Si": 3.38, "Sn": 4.05}}, "run_times": ["r²SCAN+rVV10 relaxation, perturbation theory with a field and Allen–Feldman sums in our DFT code, 6 runs (98 to 103 atoms): 482 to 686 s each on 16 vCPUs (AMD EPYC)."]}